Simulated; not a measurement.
{"formula": "Pt4B3", "space_group": "C2/c", "property": "orbital make-up of the electronic states", "method": {"name": "r²SCAN, with Löwdin's projections of the states", "program": "our DFT code", "known_error": "In our tests on 61 crystals, our DFT code and VASP agreed within 0.05 eV on a centre and 1 point on a share nine times in ten, but another choice of orbitals often changes a share by 10 to 60% of itself, and typically moves a centre by 0.1 eV, or by 0.3 for an early metal's d and 0.7 for a metal's p."}, "notes": ["Our DFT code projects the states on free atoms' orbitals, made orthogonal by Löwdin's method, and our own script averages over energy, so counts and shares are approximate.", "A shell's centre is the mean energy of the middle 80% of its filled states, over all its element's atoms, and its marks are the means around their 10% and 90% points. Its count includes its share of the bonds, so a formally empty shell has one too.", "Energies are from the Fermi level, and states are counted down to −12 eV, or −17 for B 2p. A shell may have gaps between its marks, so its centre is a mean and needn't be a level. Weight in a distant band can pull a mark far out, and the centre too.", "Densities of states are of both spins, and are converged to about 5%, except beside narrow peaks and in dips. Those at the Fermi level are averaged over about 0.1 eV, so beside a steep edge they take in its tail.", "The rest of the states lies in shells that aren't named, such as most elements' outer s, or in no orbital, as between the atoms. Most metals' empty p shells aren't projected on, so their neighbours' counts and shares take in part of that weight.", "These states are calculated without spin–orbit coupling, which would split Pt 5d."], "values": {"filled_shells": {"Pt 5d": {"electrons_per_atom": 8.7, "centre_eV": -4.49, "lower_mark_eV": -7.5, "upper_mark_eV": -2.1}, "B 2p": {"electrons_per_atom": 2.4, "centre_eV": -5.35, "lower_mark_eV": -8.1, "upper_mark_eV": -1.3}}, "states_at_the_fermi_level_per_eV_per_atom": 0.25, "mean_states_per_eV_per_atom_in_ranges_from_the_fermi_level": {"−1.5 to 0 eV": 0.27, "−0.3 to 0 eV": 0.26, "0 to 0.3 eV": 0.25, "0 to 1.5 eV": 0.29}, "shares_at_the_fermi_level_percent": {"Pt 5d": 45, "B 2p": 30, "the rest": 25}, "states_at_the_fermi_level_per_eV_per_atom_of_its_element": {"Pt 5d": 0.2, "B 2p": 0.18}}, "structure": {"cell": {"a": 9.61, "b": 5.443, "c": 6.741, "beta": 90.7}, "sites": [["Pt", "8f", 0.0223, 0.2488, 0.0342], ["Pt", "8f", 0.221, 0.3937, 0.711], ["B", "4e", 0, 0.5571, 0.25], ["B", "8f", 0.1622, 0.048, 0.5517]], "relaxed_in": "r²SCAN", "starting_structure": "a calculated one from the Open Quantum Materials Database"}, "ground_state": {"method": "r²SCAN", "program": "our DFT code", "energy_above_hull_meV_per_atom": 63, "magnetic_order": "none"}, "notes_on_the_results": {"notes": ["Within 1.5 eV of the Fermi level the density of states, per eV and atom and averaged over about 0.1 eV, is highest (0.45) at +1.45 eV. Within 1.5 eV of the Fermi level it is lowest (0.20) at +0.55 eV."]}, "run_times": {"this_property": ["Our DFT code, r²SCAN single point with density of states (14 atoms, 384 k-points, 1,960-point k-mesh for the density of states): 49 s on 16 vCPUs (AMD EPYC)."]}}